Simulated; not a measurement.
{"formula": "Fe2Pt6B", "space_group": "Fm-3m", "property": "relaxed structure and formation energy", "method": {"name": "r²SCAN", "program": "our DFT code", "known_error": "On magnetic metals in our tests, it missed measured formation enthalpies by 0.08 eV per atom and volumes by 2% on average. Its competing phases and elements may have used any of our builds. Put on one zero, their energies agreed within 0.13 meV per atom in nine of ten, but about one magnetic run in fifty ended in another state."}, "notes": ["A learned potential took the relaxation's first steps, and DFT finished it. No distortion of lower symmetry was looked for, except any that an order of spins or orbitals brings, so the crystal may be unstable against one.", "The values with spin–orbit coupling rest on a further run, with no atom moved and the spins started along c. All the others leave it out. In our tests on six compounds, our DFT code and VASP differed by 0.01 eV per atom on average in the coupling's effect on the formation energy.", "The hull is built from a list of measured and predicted phases of these elements, in the same method. Most of those were relaxed by a learned potential and then loosely by DFT, which in a few left the potential's cell as it was.", "In our tests the cohesive energies of 22 transition metals missed by 0.4 eV per atom on average, and a compound carries its elements' errors in proportion.", "The states at the Fermi level are averaged over about 0.1 eV.", "The formation energy is relative to ferromagnetic bcc Fe, fcc Pt and α-rhombohedral B.", "Our list of phases has no other structure of this formula, so none was compared.", "r²SCAN puts the magnetic metals Cr, Fe and Co too low in energy beside many of their compounds, so one that has been made can seem unstable, most of all where that element is among its competing phases. In our tests, the formation energies of CoSb, Co₂P, Zr₂Co, HfCo₂, FeGe, FeSi and Cr₃Si lay about 0.1 to 0.2 eV per atom above measured ones, but those of Pt's alloys with Cr or Fe (CrPt₃, FePt, FePt₃ and Fe₃Pt) lay about as far below.", "r²SCAN can give a metal moments that are too large, or that the real one lacks, and can choose the wrong order."], "caution": "Some of these results are doubtful; see the notes after them.", "structure": {"cell": {"a": 8.013}, "sites": [["Fe", "8c", 0.25, 0.25, 0.25], ["Pt", "24e", 0.2574, 0, 0], ["B", "4a", 0, 0, 0]], "relaxed_in": "r²SCAN", "before_relaxation": {"source": "a calculated one from the Alexandria database", "space_group": "Fm-3m", "cell": {"a": 8.076}, "sites": [["Fe", "8c", 0.25, 0.25, 0.25], ["Pt", "24e", 0.2581, 0, 0], ["B", "4a", 0, 0, 0]]}}, "values": {"formation_energy_eV_per_atom": -0.258, "energy_above_hull_meV_per_atom": 45, "cohesive_energy_eV_per_atom": 5.77, "band_gap_eV": 0.0, "states_at_fermi_level_per_eV_per_atom": 0.3, "unenhanced_sommerfeld_coefficient_mJ_per_K2_per_mol_of_atoms": 0.7, "density_g_per_cm3": 16.69, "volume_Å3_per_atom": 14.29, "magnetic_order": "antiferromagnetic", "kind_of_order_is_decided_in_this_method": true, "net_moment_μB_per_formula_unit": 0.0, "formation_energy_with_spin_orbit_eV_per_atom": -0.23, "band_gap_with_spin_orbit_eV": 0.0, "states_at_fermi_level_with_spin_orbit_per_eV_per_atom": 0.32, "dimensions_of_bonding": 3, "is_polar": false, "nearest_neighbours_Å": {"Pt–B": 2.06, "Fe–Pt": 2.83}, "neighbours": {"Fe": "12 Pt at 2.83 Å [cuboctahedron]", "Pt": "1 B at 2.06 Å, 8 Pt (4 at 2.75 and 4 at 2.92 Å) and 4 Fe at 2.83 Å", "B": "6 Pt at 2.06 Å [BPt₆ octahedron]"}, "lowest_mixture_of_other_formulas": [{"formula": "FePt3", "space_group": "Pm-3m", "share_of_atoms": 0.444, "formation_energy_eV_per_atom": -0.297, "structure_is_from": "the Materials Project"}, {"formula": "Pt2B", "space_group": "Pnnm", "share_of_atoms": 0.333, "formation_energy_eV_per_atom": -0.285, "structure_is_by_analogy": true}, {"formula": "FePt", "space_group": "P4/mmm", "share_of_atoms": 0.222, "formation_energy_eV_per_atom": -0.341, "structure_is_from": "the Materials Project"}], "energy_above_that_mixture_meV_per_atom": 45}, "notes_on_the_results": {"notes": ["In its magnetic order, a distortion strains the crystal by up to 0.6%, which is averaged out in the structure that is given.", "Its electrons could fill whole bands, but these overlap the next by at least 0.81 eV."]}, "run_times": {"relaxation_and_ground_state": ["The learned potential PET-OMat, first guess at the structure, which DFT may not use (9 atoms): 7 s on 4 vCPUs (Intel Xeon).", "Our DFT code, r²SCAN single point, 5 runs (spin-polarised): from 15 s (9 atoms, 6×6×6 k-mesh, light settings) to 83 s (9 atoms, 9×9×9 k-mesh) on 4 vCPUs, summing to 3.5 min.", "Our DFT code, r²SCAN relaxation (9 atoms, 7×7×7 k-mesh, spin-polarised, 5 steps): 29 s on 16 vCPUs (AMD EPYC).", "Our DFT code, r²SCAN single point, 7 runs (light settings): from 9 s (9 atoms, 6×6×6 k-mesh) to 28 s (18 atoms, 108 k-points, spin-polarised) on 4 vCPUs, summing to 2.2 min.", "Our DFT code, r²SCAN single point, 2 runs (18 atoms, 384 k-points, spin-polarised): 18 to 25 s each on 16 vCPUs (AMD EPYC).", "Our DFT code, r²SCAN relaxation, 3 runs (18 atoms, spin-polarised): from 12 s (196 k-points, 6 steps) to 23 s (150 k-points, 5 steps) on 16 vCPUs (AMD EPYC), summing to 49 s.", "Our DFT code, r²SCAN single point with band energies (18 atoms, 384 k-points, bands at 108 k-points, spin-polarised): 37 s on 16 vCPUs (AMD EPYC).", "Our DFT code, r²SCAN single point with density of states (18 atoms, 72 k-points, 576-point k-mesh for the density of states, spin-polarised): 18 s on 16 vCPUs (AMD EPYC).", "Our DFT code, r²SCAN+SOC single point with density of states (18 atoms, 72 k-points, 576-point k-mesh for the density of states): 1.9 min on 16 vCPUs (Intel Xeon).", "Together these used 1.7 vCPU-hours."]}}